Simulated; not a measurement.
{"formula": "Zr4BN3", "space_group": "Pm-3m", "property": "dilute substitutional solute", "of": {"solute": "Si"}, "method": {"name": "r²SCAN supercell, relaxed in a fixed cell and corrected for its strain", "program": "dft", "known_error": "In pure non-magnetic metals, plain r²SCAN missed 22 measured heats of solution by 0.13 eV on average and up to 0.5, 32 changes of volume by 0.6 Å³ and up to 3.8, with transition metals' the worst, and 18 bindings with a vacancy by 0.07 eV and up to 0.2, and all three heats at saturation were 0.3 to 0.7 eV too high; no compound was checked."}, "notes": ["One atom of Si took the place of one of N or B or Zr in a supercell of 64 atoms that repeats every 9.3 Å, and the atoms were relaxed in the fixed cell. Each of four unlike sites was calculated.", "Only the kinds of vacancy beside the solute were calculated, and the host's commonest may be another.", "An element's sites are numbered in the order in which the structure lists them."], "caution": "Some of these results are doubtful; see the notes after them.", "values": {"replaces": "N", "heat_of_solution_from_its_element_eV": 1.51, "chemical_potential_of_the_replaced_atom_for_that_heat_from_its_element_eV": -3.56, "heat_of_solution_at_saturation_eV": 3.41, "change_of_volume_Å3_per_solute_atom": 15.1, "strongest_binding_with_a_neighbouring_vacancy_that_is_not_rare_at_that_chemical_potential_eV": 0.25, "that_vacancy_is_of": "N"}, "structure": {"cell": {"a": 4.657}, "sites": [["Zr", "1a", 0, 0, 0], ["Zr", "3c", 0, 0.5, 0.5], ["B", "1b", 0.5, 0.5, 0.5], ["N", "3d", 0.5, 0, 0]], "relaxed_in": "r²SCAN", "starting_structure": "a calculated one from the Materials Project"}, "ground_state": {"method": "r²SCAN", "program": "dft", "energy_above_hull_meV_per_atom": 21, "magnetic_order": "none"}, "notes_on_the_results": {"notes": ["Its heat of solution on N is 1.51 eV, counted from Si (space group Fd-3m). By these energies the host lies above a mixture of other phases, and so can't grow in equilibrium. The conditions that those would set stand in for its growth, with a chemical potential, counted from the element at 0 K, of −3.56 eV for N. The heat would be 1.68 eV on B, 4.13 eV on Zr2 and 5.01 eV on Zr1. At saturation the heat on N is 3.41 eV, with chemical potentials, counted from the elements at 0 K, of −1.91 eV for Si and −3.56 eV for N, in equilibrium with solid ZrB₂ from the Materials Project, solid ZrN from our own calculations, solid Zr₆BN₄ from our own calculations and solid Zr₃SiN from Alexandria. That heat depends on how stable solid ZrN, solid Zr₆BN₄ and solid Zr₃SiN really are, for which only a predicted structure was used. The higher the heat at saturation, the less dissolves. The host lies 21 meV per atom above its competing phases of other formulas, and is taken as level with them for the chemical potentials, which is a convention: setting them by the host and some of those phases could move a heat by many times that much.", "With the Si on N, relaxing moves the nearest atoms: 6 Zr by 0.13 Å outwards. The Si stays on the site, and as nearest neighbours has 6 Zr at 2.46 Å. By the cell's stress and the host's bulk modulus, each atom of Si would swell the crystal by 15.1 Å³, or 120% of a mean atom's volume. For the fixed cell's strain, 0.13 eV has been taken off its energy there. For a large misfit, larger cells changed the heats by up to 0.2 eV in our three tests, and may change them by more. This state has no moments, and no run started with one on the solute.", "On B the Si would change the volume by +10.0 Å³, and has 6 Zr at 2.43 Å. On Zr2 it would change the volume by −2.8 Å³, ends 0.54 Å off the site, and has 2 N at 1.85 Å and 2 B at 2.15 Å. On Zr1 it would change the volume by +1.3 Å³, ends 0.55 Å off the site, and has 3 N at 1.84 Å.", "Its binding energy with a vacancy of N at 3.29 Å is 0.25 eV, so they attract. There the Si, which is on N, moves 0.08 Å towards the empty site. With other neighbours it is 0.77 eV for Zr1 at 2.33 Å. Each is counted from the solute and the vacancy in cells of their own, with every cell corrected for its strain. A lone vacancy takes 0.20 eV on N, 3.04 eV on Zr1 and 4.81 eV on Zr2, in the growth for which the heat of solution is given. A kind that takes over 0.3 eV more than the cheapest is rare, and its binding doesn't count.", "With a vacancy of Zr2 at 2.33 Å, the Si moves over half way into the empty site, and the cell lies 2.52 eV under the two apart. That can part into other defects than those two, so it isn't counted as a binding, though it may be bound.", "A vacancy of N at 3.29 Å gains 0.25 eV beside the Si, and alone takes only 0.20 eV in the growth for which the heat of solution is given. So by these energies the Si would make its own vacancy, and dissolve more cheaply than the heat of solution says, which is for the lone atom.", "No site between the atoms was calculated. Each cell was relaxed again after the Si, or a lone vacancy's neighbour, had been pushed 0.3 Å off its place, so that no symmetry could hold it. That lowered the cell's energy by 0.58 eV for the lone Si on Zr2, 0.69 eV for the lone Si on Zr1 and 0.28 eV for the pair with a vacancy of Zr2 at 2.33 Å, and the results above are for those forms. A lower form may still have been missed. Zero-point motion and the entropy of vibrations are left out."]}, "run_times": {"this_property": ["Choice of a supercell: 3 s on 16 vCPUs (AMD EPYC).", "r²SCAN single point (8 atoms, 2,048 k-points): 10 s on 4 vCPUs (Intel Xeon 6975P-C).", "r²SCAN single point, 2 runs (8 atoms, 2,048 k-points): 10 to 11 s each on 4 vCPUs (Intel Xeon).", "r²SCAN single point, 26 runs: from 14 s (63 atoms, 3×3×3 k-mesh, spin-polarised) to 10 min (64 atoms, 256 k-points) on 16 vCPUs, summing to 69 min.", "r²SCAN relaxation in a fixed cell, 33 runs (3×3×3 k-mesh): from 12 s (64 atoms, 4 steps) to 3.1 min (64 atoms, 7 steps) on 16 vCPUs (Intel Xeon), summing to 34 min.", "Together these used 27 vCPU-hours.", "Its runs, timed or not, include those on the perfect crystal, but not any shared ones behind its elements' energies and its competing phases."]}}